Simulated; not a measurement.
{"formula": "BaSe2S", "space_group": "Cc", "property": "effective masses", "method": {"name": "r²SCAN+rVV10 without spin–orbit coupling or phonons, as the bare bands' conductivity masses, averaged over each edge's carriers at 300 K", "program": "The DFT code and BoltzTraP2 26.3.1", "known_error": "In our tests against HSE06 with spin–orbit coupling, r²SCAN's mean masses were 8% off for the electrons of 12 semiconductors and 13% off for the holes of nine, which were mostly too light."}, "notes": ["A carrier's mass is the harmonic mean over directions.", "The distance to the next band is the least at one k-point, among the states within 0.1 eV of the edge.", "Coordinates of k are in the reciprocal axes of the conventional cell.", "The remaining notes are on the crystal's structure and ground state.", "The gap in r²SCAN+rVV10 is typically 20 to 30% too narrow, by our tests."], "structure": {"cell": {"a": 11.148, "b": 5.793, "c": 8.351, "beta": 104.11}, "sites": [["Ba", "4a", 0, 0.1491, 0], ["Se", "4a", 0.1007, 0.3601, 0.6803], ["Se", "4a", 0.4052, 0.1466, 0.8197], ["S", "4a", 0.2477, 0.1629, 0.5893]], "relaxed_in": "r²SCAN+rVV10", "starting_structure": "a calculated one from the Alexandria database"}, "values": {"electron_mass_mₑ": 1.4, "electron_masses_by_direction_mₑ": {"at 22° from [101]": 0.75, "along b": 2.1, "at 6° from [10−1]": 3.4}, "electron_density_of_states_mass_mₑ": 2.1, "effective_density_of_conduction_states_at_300_K_per_cm3": 7.5e+19, "conduction_bottom_at": "zone-boundary point k = (1, 0, 0)", "distance_to_the_next_conduction_band_eV": 0.52, "hole_mass_mₑ": 0.87, "hole_masses_by_direction_mₑ": {"at 11° from a": 0.53, "along b": 0.88, "at 11° from the normal to the ab plane": 2.3}, "hole_density_of_states_mass_mₑ": 1.7, "effective_density_of_valence_states_at_300_K_per_cm3": 5.4e+19, "valence_top_at": "zone-boundary point k = (0.5, 0.5, −0.5)", "distance_to_the_next_valence_band_eV": 0.42}, "ground_state": {"method": "r²SCAN+rVV10", "program": "dft", "energy_above_hull_meV_per_atom": 178, "magnetic_order": "none"}, "notes_on_the_results": {"notes": ["The remaining notes are on the crystal's structure and ground state.", "Another structure of this formula, one from OQMD in space group P-42_1m, lies 126 meV per atom below the crystal."]}, "run_times": {"this_property": ["r²SCAN+rVV10 single point with band energies, 2 runs (8 atoms, 45 k-points): 9 s (bands at 1 k-point) and 18 s (bands at 58 k-points) on 4 vCPUs (Intel Xeon).", "r²SCAN+rVV10 single point with band energies, 5 runs (8 atoms, 45 k-points): from 8 s (bands at 76 k-points) to 22 s (bands at 320 k-points) on 16 vCPUs, summing to 77 s.", "BoltzTraP2, band interpolation and Boltzmann transport (8 atoms, 4 bands, 646 irreducible k-points): 23 s on 4 vCPUs (Intel Xeon).", "Together these used 24 vCPU-minutes."]}}